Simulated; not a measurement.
{"formula": "LaScO3", "space_group": "Pnma", "property": "point defect", "of": {"defect": "interstitial La"}, "method": {"name": "HSE06 supercell at one k-point, with the atoms held where r²SCAN left them after a search in PBEsol, and corrected for its size", "program": "VASP 6.6.1, with our DFT code for the band gap and the permittivities, and pydefect 0.10.1 for the correction", "known_error": "This sort of defect wasn't checked systematically, but donors' levels deeper than 0.1 eV were 0.3 eV from measured ones on average, and anion vacancies' 0.5 eV."}, "notes": ["Charges from +4 to −1 were calculated, in a supercell of 80 atoms whose images lie 11.4 Å apart. There, at one mean-value k-point, away from Γ, VASP relaxed 18 defect structures with PBEsol, and then, with r²SCAN, the best at each charge that the defect held. A relaxation stops, often at its first step in the second functional, once it is predicted to gain under 4 meV more in the first or 8 meV in the second, and that gain is counted. One that runs out of steps may have up to 50 meV left. The size correction (after Kumagai and Oba) uses a static permittivity of 29 to 31 by axis.", "VASP then ran HSE06 on six of the defect's structures and on the perfect cell, with the atoms held. Those are the states that were stable in r²SCAN or might become so, and the hybrid hasn't tested any other charge. The valence-band top is the perfect cell's highest level, moved by r²SCAN's step from its k-point to the true top, and the gap of 5.8 eV is HSE06's by our DFT code.", "Each charge's spin was chosen in PBEsol, at a k-point that splits degenerate levels, so a higher one may be the true one. Only its likeliest places were calculated, so a lower one may have been missed. Only the nearest neighbours are listed, so longer bonds may be left out.", "The remaining notes are on the crystal's structure and ground state.", "The gap in r²SCAN is typically 20 to 30% too narrow, by our tests."], "caution": "Some of these results are doubtful; see the notes after them.", "structure": {"cell": {"a": 5.796, "b": 8.097, "c": 5.678}, "sites": [["La", "4c", 0.0438, 0.25, 0.4891], ["Sc", "4a", 0, 0, 0], ["O", "4c", 0.4679, 0.25, 0.598], ["O", "8d", 0.2042, 0.5522, 0.7043]], "relaxed_in": "r²SCAN", "starting_structure": "a measured one from the Crystallography Open Database"}, "values": {"host_band_gap_eV": 5.85, "stable_charges": [3, 2, 1, -1], "transition_levels": [{"charges": "+3/+2", "above_valence_band_eV": 4.23, "below_conduction_band_eV": 1.62}, {"charges": "+2/+1", "above_valence_band_eV": 4.71, "below_conduction_band_eV": 1.14}, {"charges": "+1/-1", "above_valence_band_eV": 4.79, "below_conduction_band_eV": 1.06}]}, "ground_state": {"method": "r²SCAN", "program": "our DFT code", "energy_above_hull_meV_per_atom": 0, "magnetic_order": "none"}, "notes_on_the_results": {"notes": ["As the Fermi level rises through the gap, the defect's charge goes from +3 to +2, then +1, then −1. (+3/+2) lies 4.23 eV above the valence-band top and 1.62 eV below the conduction-band bottom. (+2/+1) lies 4.71 eV above the valence-band top and 1.14 eV below the conduction-band bottom. (+1/−1) lies 4.79 eV above the valence-band top and 1.06 eV below the conduction-band bottom. It takes more than one electron at once (negative U), and there the charge 0 lies 0.12 eV higher.", "Counting from the valence-band top, the study from r²SCAN's energies, in the same gap, has (+3/+2) at 4.13 eV; (+2/+1) at 4.56 eV; (+1/−1) at 4.69 eV.", "At a charge of +3, it has 6 O at 2.20 to 2.49 Å, and one La atom has moved 1.2 Å away from it. At a charge of +2, with one unpaired electron and 68% of the atoms' spin on two La, it has 6 O at 2.25 to 2.51 Å, and one La atom has moved 1.2 Å away from it. At a charge of +1, with two unpaired electrons and 56% of the atoms' spin on two La, it has 6 O at 2.25 to 2.55 Å and 1 La at 2.71 Å, and one La atom has moved 1.3 Å away from it. At a charge of −1, it has 5 O at 2.33 to 2.51 Å, 1 La at 2.58 Å and 1 Sc at 2.81 Å, and one La atom has moved 1.1 Å away from it.", "At a charge of −1, HSE06 leaves a force of 1.0 eV/Å, net of any in the perfect cell, on an atom, so that state might gain up to some tenths of an eV by relaxing.", "Where La has a partly filled d or f shell, its levels are less sure, since its structures and spins are r²SCAN's, and a hybrid too can misplace such a shell. Much of the conduction-band bottom lies on La, whose 4f levels r²SCAN misplaces, so the defect's levels are less sure than usual.", "HSE06 often makes so wide a gap too narrow, by a few tenths of an eV or, in the widest, by over 2 eV, so levels may lie further from one edge or both than is given, and one just inside the true gap may be missed."]}, "run_times": {"this_property": ["Our DFT code, r²SCAN single point (20 atoms, 36 k-points): 10 s on 4 vCPUs (AMD EPYC).", "Our DFT code, HSE06 single point with band energies (20 atoms, 24 k-points, bands at 4 k-points): 71 s on 16 vCPUs (AMD EPYC).", "Our DFT code, r²SCAN single point with band energies (20 atoms, 90 k-points, bands at 4 k-points): 12 s on 4 vCPUs (AMD EPYC).", "Our DFT code, r²SCAN DFPT Γ-point phonons, permittivity and Born charges with their ground state (20 atoms, 36 k-points, further k-points of its own for the field's response): 31 s on 16 vCPUs (AMD EPYC).", "pydefect, finite-size charge corrections, 24 runs: 1 to 3 s each on 4 vCPUs, summing to 50 s.", "Its runs, timed or not, include those on the perfect crystal, and the semilocal search for the defect's structures."]}}